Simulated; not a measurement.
{"formula": "PbPtNpO6", "space_group": "P-31c", "property": "electric field gradients and quadrupole couplings", "method": {"name": "r²SCAN", "program": "dft", "known_error": "In our tests on 74 crystals, none a known magnet or with a U, 83 quadrupole couplings lay typically 10% from the measured ones, but small ones can be far off, and in four salts with nearly degenerate d orbitals Fe's Mössbauer splittings were mostly 1.6 to 3 times too large."}, "notes": ["The gradients are for atoms at rest. Vzz is the tensor's principal value of largest size. A coupling is the size of eQVzz/h, for the isotope's tabulated quadrupole moment Q (Stone, IAEA, INDC(NDS)-0833, 2021).", "Spin–orbit coupling is left out, which can move the gradients at and beside Pb, Pt and Np. In our tests it moved some heavy elements' by next to nothing, and Bi's in Bi₂Se₃ by over half.", "We haven't compared a gradient at Pb with measurement, so the known error doesn't cover it.", "The gradients are those of the magnetic state, whose order, uneven filling of the orbitals or slight distortion can give a site a gradient or an asymmetry that the structure's symmetry forbids. Where it makes a site's atoms differ, the largest is given. An NQR line leaves out the hyperfine field of that order, which would split it.", "The remaining notes are on the crystal's structure and ground state.", "A partly filled 5f shell has several states in r²SCAN, and a calculation can end in one that is up to 0.1 eV per atom above the lowest, with another gap and another ranking of the magnetic orders.", "The ground state's moments on neptunium are the spins alone, without the orbital moments that spin–orbit coupling brings. The real moments on neptunium, and their order, may be quite different, or they may vanish.", "r²SCAN puts the filled 5f levels of neptunium too high and the empty ones too low, so the real gap may be much wider than r²SCAN's, as it was by 1.5 to 2 eV in our tests of three dioxides.", "With spin–orbit coupling a gap in r²SCAN is usually too narrow, so it needn't be nearer the real one than the gap without.", "r²SCAN can choose the wrong magnetic order, or give one to a crystal that really has none."], "caution": "The crystal's structure or ground state is in some doubt; see the notes after the results.", "values": {"sites": {"Pb": {"Vzz_1e21_V_per_m2": -11.3, "asymmetry": 0.0}, "Pt": {"Vzz_1e21_V_per_m2": null}, "Np": {"Vzz_1e21_V_per_m2": null}, "O": {"Vzz_1e21_V_per_m2": 10.6, "asymmetry": 0.56, "Vzz_axis": "towards a neighbouring Pt", "isotope": "17O", "quadrupole_coupling_size_MHz": 6.56, "highest_NQR_line_MHz": 1.87}}}, "structure": {"cell": {"a": 5.329, "c": 11.079}, "sites": [["Pb", "2b", 0, 0, 0], ["Pt", "2c", "1/3", "2/3", 0.25], ["Np", "2d", "2/3", "1/3", 0.25], ["O", "12i", 0.0087, 0.3637, 0.1479]], "relaxed_in": "r²SCAN", "starting_structure": "a calculated one from the Alexandria database"}, "ground_state": {"method": "r²SCAN", "program": "dft", "energy_above_hull_meV_per_atom": 54, "magnetic_order": "antiferromagnetic", "kind_of_order_is_decided_in_this_method": false}, "notes_on_the_results": {"notes": ["In 10²¹ V/m², Vzz comes out as −6.16 (asymmetry 0.00) at Pt. That isn't given as a value, since it's what is left of large parts that cancel, on which our codes have disagreed.", "In 10²¹ V/m², Vzz comes out as +23.4 (asymmetry 0.00) at Np. That isn't given as a value, since the f shell may be partly filled, and this calculation can't be relied on for which of its orbitals are filled.", "By Löwdin's projections, O's p orbital along the axis of Vzz holds 1.45 electrons, and the two across it 1.66 each on average. These counts move charge from anions to cations, so they compare only between sites with like neighbours, and to about 0.03 electron. In our tests such counts followed large changes of a gradient, but not always those of about 10%.", "The remaining notes are on the crystal's structure and ground state.", "The magnetic order is undecided, since the lowest states are too close to rank with confidence.", "The gap depends on the order: in r²SCAN and on the same k-points, another state, with a net moment of 1.0 μB per formula unit, has a gap that is 0.08 eV narrower."]}, "run_times": {"this_property": ["r²SCAN single point with electric field gradients (18 atoms, 196 k-points, spin-polarised): 60 s on 16 vCPUs (Intel Xeon).", "r²SCAN single point (18 atoms, 196 k-points, spin-polarised): 76 s on 16 vCPUs (Intel Xeon).", "Together these used 36 vCPU-minutes."]}}